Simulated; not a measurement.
{"formula": "Ca3Y4S8", "space_group": "C2/m", "property": "band gap", "method": {"name": "HSE06, without phonons or spin–orbit coupling", "program": "dft", "known_error": "In our tests HSE06 closed several narrow gaps, of up to 0.3 eV, and an optical one of 0.75 eV. A zero can also be false where the real crystal has a lower symmetry."}, "notes": ["The calculation keeps the crystal's symmetry, so it could miss a gap that needs orbitals or charges to order, or atoms to pair."], "structure": {"cell": {"a": 11.141, "b": 11.172, "c": 7.875, "beta": 134.67}, "sites": [["Ca", "2a", 0, 0, 0], ["Ca", "4e", 0.25, 0.25, 0], ["Y", "2b", 0, 0.5, 0], ["Y", "2d", 0, 0.5, 0.5], ["Y", "4f", 0.25, 0.25, 0.5], ["S", "4g", 0, 0.2517, 0], ["S", "4h", 0, 0.2542, 0.5], ["S", "4i", 0.2548, 0, 0.5046], ["S", "4i", 0.2606, 0, 0.0136]], "relaxed_in": "r²SCAN", "starting_structure": "a calculated one from the Alexandria database"}, "values": {"band_gap_eV": 0.0}, "ground_state": {"method": "r²SCAN", "program": "dft", "energy_above_hull_meV_per_atom": 21, "band_gap_eV": 0.0, "magnetic_order": "none"}, "run_times": {"this_property": ["HSE06 single point with band energies (15 atoms, 48 k-points, bands at 9 k-points): 40 s on 16 vCPUs (AMD EPYC)."]}}